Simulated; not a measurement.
{"subject": "InGaZnO₄ with Zr on 11.1% of the In sites (1.4×10²¹ cm⁻³)", "series": ["Dopants on 11.1% of the In sites of InGaZnO₄ (1.4×10²¹ cm⁻³)", "Zr on In in InGaZnO₄"], "host": {"name": "InGaZnO₄", "space_group": "R3m", "conventional_vectors_ang": {"a": [-1.655, 2.867, 0.0], "b": [3.311, 0.0, 0.0], "c": [0.0, 0.0, -25.765]}, "about": "Its lattice was relaxed beforehand in our DFT code, with r²SCAN. It's a crystal with its Ga and Zn in separate layers. Real IGZO has those mixed, and in transistors is mostly amorphous.", "conduction_edge_at": "Γ", "valence_edge_at": "0.33 of the way from Γ to Z"}, "cell": {"about": "One neutral dopant in a periodic cell with the undoped lattice, so the dopants form an ordered array, all of them substitutional, with no pairs, clusters or compensating defects. It doesn't show whether so much can be dissolved, or how much of it would be active in a real sample. In particular, one neutral dopant can't form a negative DX centre by taking another's electron.", "formula": "Zn9In8Ga9O36Zr", "nearest_dopants_apart_ang": 9.9, "vectors_ang": [[-4.966, 8.601, 0.0], [9.932, 0.0, 0.0], [4.966, -0.956, -8.588]]}, "structure": {"method": "r²SCAN in VASP 6.6.1 (our patched build), on a k-mesh of 3×3×3, through Γ, with our own optimiser. PBEsol first relaxed 6 starts with no symmetry in a cell of 63 atoms: the dopant on its site, with its neighbours moved out or in, with a bond broken in either of two ways, and shaken. r²SCAN then relaxed the lowest few there, each with the symmetry that it nearly had, and the best once more with no symmetry and a bond stretched. A form with less symmetry is taken only if it's lower by about 0.03 eV. In r²SCAN, a dopant whose valence differs from the replaced atom's began with a moment, and unless one is given lost it, or was lower without it. A hybrid's own relaxation, which wasn't run, might trap a carrier that this leaves free.", "site": "In site, beside 6 O", "point_group": "m", "dopant's_move_ang": 0.25, "bonds_ang": ["O 2.101", "O 2.101", "O 2.107", "O 2.175", "O 2.180", "O 2.180"], "the_replaced_atom's_bonds_ang": ["O 2.185", "O 2.185", "O 2.185", "O 2.191", "O 2.191", "O 2.191"], "atoms_near_the_dopant_ang": ["Zr 0.000 0.000 0.000", "O 1.668 -0.970 -0.832", "O -1.668 -0.970 -0.832", "O 0.000 1.936 -0.830", "O 0.000 -1.783 1.245", "O 1.551 0.895 1.242", "O -1.551 0.895 1.242", "O 0.000 0.000 -2.583", "In 3.326 0.001 0.252", "In -3.326 0.001 0.252", "In 1.665 -2.882 0.282", "In -1.665 -2.882 0.282", "In -1.667 2.889 0.277", "In 1.667 2.889 0.277", "Ga 0.000 1.936 -2.806", "Ga 1.676 -0.959 -2.822", "Ga -1.676 -0.959 -2.822", "Zn 1.634 0.953 3.232", "Zn -1.634 0.953 3.232", "Zn 0.000 -1.888 3.237", "O 0.000 0.005 3.839", "O 0.000 -3.790 -0.812", "O 3.285 1.909 -0.814", "O -3.285 1.909 -0.814", "O 3.307 -1.899 1.307", "O -3.307 -1.899 1.307", "O 0.000 3.821 1.305"], "notes": ["This cell's shape keeps only a mirror of the crystal's symmetry."]}, "lattice_strain": {"method": "r²SCAN in VASP 6.6.1 (our patched build): the doped cell's stress, less the undoped cell's and corrected for the plane waves' cutoff and the forces left on its atoms, over the host's stiffness. This is the strain that would free the cell, to first order, averaged over the dopant's orientations. It includes the free carriers' own effect. The bands below are at the undoped lattice, and the gap's further change is the undoped host's under this strain, in r²SCAN.", "known_error": "Against measured lattices, for 17 dopants in Si, Ge, diamond, GaAs, GaSb and two oxides, the median error in the strain over the dopants' density was 0.25 Å³, or 9%, with every sign right, which passed our check. In those oxides, Nb's in SrTiO₃ was 1% too large, and Sn's in In₂O₃ 37% too small. It has no layered host.", "mean_linear_strain_percent": 0.197, "by_axis_percent": {"across c": 0.3, "along c": -0.009}, "linear_strain_over_the_dopants'_density_ang3": 1.45, "gap's_further_change_eV": -0.018}, "bands": {"method": "Each method is a self-consistent run in VASP 6.6.1 (our patched build) on the structure above, with a Gaussian smearing of 0.08 eV and no spin–orbit coupling. Our own script unfolds its orbitals by projecting them on the host's Bloch states. A doped cell's band edge is where most of the weight of the host's edge state has gone, so the dopant's own states may lie in the gap beyond it. Where the dopant splits degenerate states, an edge or valley is the mean of those that fold onto one k-point of the cell. Changes are from the same cell with no dopant, and an edge's own shift is against the mean potential at the cores of the host's atoms beyond the dopant's neighbours. A share on an atom is that of the weight within all the atoms' spheres. Carriers count as free where over half of their orbital (or 35%, if that gives a whole number of them) lies on the host's few states nearest the edge, or nearly all on its nearest dozen, and the edge itself holds some. Two filled orbitals that share one such state evenly count as one. The plane waves reach 430 eV, with the PAW files Ga_d_GW, In_d_GW, O_GW, Zn_GW and Zr_sv. The undoped host's Fermi surface for that many carriers comes from fine k-meshes of its primitive cell, in the same method, at 0 K, and gives the rigid bands' values. The unfolded band's shift and slope at one pair of k-points then give the values with the dopant, and those with the same carriers in a uniform background in its place. Those points lie away from the array's Bragg planes, on HSE06's surface for the nearest of 0.5, 1, 2 or 3 carriers in the cell. An ordered array also slows an orbital just by mixing in the host's states that it folds nearby, as a random alloy wouldn't. So the slope is divided by that which the same mixture of up to 14 of the nearest would have in the rigid bands. The Fermi level and the edges keep the array's repulsion between those states, except among nearly level ones, whose mean is taken. The optical mass is ne²/ε₀ωp², with ωp unscreened, so a measured plasma edge lies lower by about √ε∞. It has no enhancement by phonons. None of these functionals has the carriers' dynamical screening, which narrows a real doped crystal's gap, and only the hybrid has part of their exchange. The absorption edge is the lowest vertical transition that the carriers don't block, whether or not it's allowed, with no excitons or band tails. The band that holds no carriers is taken to shift as its edge does. The array folds host states near the conduction edge onto each other, and the dopant's self-consistent potential mixes them. The scattering potential is the root-mean-square matrix element between those that first become nearly level, about 1.51 eV from the edge and 0.73 Å⁻¹ apart, times the cell's volume. Where a second band is nearly level at the same wavevector, the mean includes the element with it too, which may be zero by symmetry. In the Born approximation the rate of scattering between them goes as its square. It isn't a mobility, and says nothing of scattering between other states. It's left out where the dopant mixes them strongly with further levels. Levels are from the doped cell's valence edge, and their ranges are over the k-points that were run. The dopant's own are the states with over a quarter of their weight on it, within the energies that were looked at.", "known_error": "The masses missed our check against measured plasma energies: for 10 pairs of host and dopant, HSE06's median error was 32%, and the meta-GGAs' 19 to 34%. In HSE06, Mo in In₂O₃ got no mass, and counts as a miss. P in Ge was within 1%, Sn in In₂O₃ about 10% too light, C in GaAs 45% too heavy, and Nb in SrTiO₃ 65% too light. Two labs' masses for Al in ZnO themselves differ by a factor of 1.8. The rise of the absorption edge, or of the Fermi level over the valence edge, missed our check: for 10 donors in oxides and GaN, HSE06's was always above the measured one, by a median of 0.24 eV, or 82%, and the meta-GGAs' by 0.23 to 0.29 eV. It had the right order in 39 of the 41 pairs of one lab's samples that differ by over 0.05 eV. The gap's narrowing by carriers missed our check: for Si in β-Ga₂O₃ and Zn in GaAs, HSE06 gave only about 12% of that inferred from measurements, and the meta-GGAs about 5%. In our tests on F in ZnO and Al in Si, a cutoff of 620 eV with finer grids moved the meta-GGAs' change of gap, Fermi level and mass by at most 1%. For Al in 54 atoms of Si, a finer k-mesh moved HSE06's by 3%, 1% and under 1%. The array's shape matters. For 147 dopants in two shapes of cell, scaled to one concentration, r²SCAN's change of gap differed by a median of 0.012 eV (28% of it), and for one in ten by over 0.04 eV, or more than its own size. Between two shapes of cell, for 120 donors and acceptors in r²SCAN, the dopant's effect on the Fermi level differed by a median of 0.006 eV (2% of its depth), and for one in ten by over 0.04 eV (9%). Its effect on the mass differed by under 4% of the mass for nine in ten.", "HSE06, a screened hybrid": {"k_mesh": "2×2×2, shifted off Γ", "spin": "It was run without spin.", "outcome": "Each dopant gives 1 free electron to the host's conduction band, or 1.4×10²¹ cm⁻³.", "undoped_gap_eV": 2.995, "gap_change_eV": -0.059, "conduction_edge": {"shift_eV": -0.063, "weight_kept_percent": 97, "on_the_dopant_percent": 0.7}, "valence_edge": {"shift_eV": -0.004, "weight_kept_percent": 98, "on_the_dopant_percent": 0.0}, "free_electrons": {"with_the_dopant": {"fermi_level_above_the_conduction_edge_eV": 1.315, "fermi_level_above_the_valence_edge_eV": 4.251, "absorption_edge's_rise_eV": 1.265, "optical_mass_in_electron_masses": 0.455, "unscreened_plasma_energy_eV": 2.03}, "undoped_in_a_uniform_background": {"gap_change_eV": -0.13, "fermi_level_above_the_conduction_edge_eV": 1.374, "absorption_edge's_rise_eV": 1.253, "optical_mass_in_electron_masses": 0.441, "unscreened_plasma_energy_eV": 2.06}, "undoped_with_rigid_bands": {"fermi_level_above_the_conduction_edge_eV": 1.329, "absorption_edge's_rise_eV": 1.338, "optical_mass_in_electron_masses": 0.453, "optical_mass_by_axis": {"across c": 0.424, "along c": 0.526}, "unscreened_plasma_energy_eV": 2.04, "states_at_the_fermi_level_per_eV_cm3": 2e+21}}, "band_at_the_fermi_surface": {"slope_over_the_undoped_band's": 1.0, "with_only_the_seven_nearest_put_down_to_the_array": 0.99, "with_the_array's_own_slowing": 0.98, "weight_kept_percent": 96, "on_the_dopant_percent": 1.0, "mostly_in_its_shell": "d", "on_the_replaced_atom_when_undoped_percent": 2.9}, "scattering_potential_for_electrons_eV_ang3": 41.0, "dopant's_own_levels": [{"shell": "d", "lies": "in the conduction band", "mean_eV": 5.71, "range_eV": [5.43, 5.89], "filled_percent": 0, "on_the_dopant_percent": 55}, {"shell": "d", "lies": "in the conduction band", "mean_eV": 6.34, "range_eV": [6.25, 6.39], "filled_percent": 0, "on_the_dopant_percent": 66}], "energies_looked_at_eV": [-1.2, 6.4]}, "r²SCAN, a meta-GGA": {"k_mesh": "5×5×5, through Γ", "spin": "It was run without spin.", "outcome": "Each dopant gives 1 free electron to the host's conduction band, or 1.4×10²¹ cm⁻³.", "undoped_gap_eV": 1.749, "gap_change_eV": 0.076, "conduction_edge": {"shift_eV": 0.071, "weight_kept_percent": 97, "on_the_dopant_percent": 0.8}, "valence_edge": {"shift_eV": -0.005, "weight_kept_percent": 98, "on_the_dopant_percent": 0.0}, "free_electrons": {"with_the_dopant": {"fermi_level_above_the_conduction_edge_eV": 1.278, "fermi_level_above_the_valence_edge_eV": 3.103, "absorption_edge's_rise_eV": 1.362, "optical_mass_in_electron_masses": 0.48, "unscreened_plasma_energy_eV": 1.98}, "undoped_in_a_uniform_background": {"gap_change_eV": -0.002, "fermi_level_above_the_conduction_edge_eV": 1.344, "absorption_edge's_rise_eV": 1.351, "optical_mass_in_electron_masses": 0.463, "unscreened_plasma_energy_eV": 2.01}, "undoped_with_rigid_bands": {"fermi_level_above_the_conduction_edge_eV": 1.338, "absorption_edge's_rise_eV": 1.346, "optical_mass_in_electron_masses": 0.464, "optical_mass_by_axis": {"across c": 0.444, "along c": 0.512}, "unscreened_plasma_energy_eV": 2.01, "states_at_the_fermi_level_per_eV_cm3": 2.1e+21}}, "band_at_the_fermi_surface": {"slope_over_the_undoped_band's": 0.97, "with_only_the_seven_nearest_put_down_to_the_array": 0.96, "with_the_array's_own_slowing": 0.95, "weight_kept_percent": 96, "on_the_dopant_percent": 1.1, "mostly_in_its_shell": "d", "on_the_replaced_atom_when_undoped_percent": 3.0}, "scattering_potential_for_electrons_eV_ang3": 35.0, "dopant's_own_levels": [{"shell": "d", "lies": "in the conduction band", "mean_eV": 4.58, "range_eV": [4.07, 5.39], "filled_percent": 0, "on_the_dopant_percent": 56}], "energies_looked_at_eV": [-1.2, 5.3]}, "TASK, a meta-GGA made for band gaps": {"k_mesh": "5×5×5, through Γ", "spin": "It was run without spin.", "outcome": "Each dopant gives 1 free electron to the host's conduction band, or 1.4×10²¹ cm⁻³.", "undoped_gap_eV": 2.672, "gap_change_eV": 0.04, "conduction_edge": {"shift_eV": 0.029, "weight_kept_percent": 97, "on_the_dopant_percent": 0.7}, "valence_edge": {"shift_eV": -0.011, "weight_kept_percent": 98, "on_the_dopant_percent": 0.0}, "free_electrons": {"with_the_dopant": {"fermi_level_above_the_conduction_edge_eV": 1.201, "fermi_level_above_the_valence_edge_eV": 3.913, "absorption_edge's_rise_eV": 1.252, "optical_mass_in_electron_masses": 0.489, "unscreened_plasma_energy_eV": 1.96}, "undoped_in_a_uniform_background": {"gap_change_eV": -0.034, "fermi_level_above_the_conduction_edge_eV": 1.262, "absorption_edge's_rise_eV": 1.239, "optical_mass_in_electron_masses": 0.47, "unscreened_plasma_energy_eV": 2.0}, "undoped_with_rigid_bands": {"fermi_level_above_the_conduction_edge_eV": 1.249, "absorption_edge's_rise_eV": 1.26, "optical_mass_in_electron_masses": 0.474, "optical_mass_by_axis": {"across c": 0.443, "along c": 0.549}, "unscreened_plasma_energy_eV": 1.99, "states_at_the_fermi_level_per_eV_cm3": 2.1e+21}}, "band_at_the_fermi_surface": {"slope_over_the_undoped_band's": 0.97, "with_only_the_seven_nearest_put_down_to_the_array": 0.97, "with_the_array's_own_slowing": 0.95, "weight_kept_percent": 95, "on_the_dopant_percent": 1.4, "mostly_in_its_shell": "d", "on_the_replaced_atom_when_undoped_percent": 2.8}, "scattering_potential_for_electrons_eV_ang3": 41.0, "dopant's_own_levels": [{"shell": "d", "lies": "in the conduction band", "mean_eV": 5.15, "range_eV": [4.67, 6.01], "filled_percent": 0, "on_the_dopant_percent": 63}], "energies_looked_at_eV": [-1.2, 6.2]}, "LAK, a meta-GGA made for gaps and bonding": {"k_mesh": "5×5×5, through Γ", "spin": "It was run without spin.", "outcome": "Each dopant gives 1 free electron to the host's conduction band, or 1.4×10²¹ cm⁻³.", "undoped_gap_eV": 1.981, "gap_change_eV": 0.085, "conduction_edge": {"shift_eV": 0.081, "weight_kept_percent": 97, "on_the_dopant_percent": 0.7}, "valence_edge": {"shift_eV": -0.004, "weight_kept_percent": 98, "on_the_dopant_percent": 0.0}, "free_electrons": {"with_the_dopant": {"fermi_level_above_the_conduction_edge_eV": 1.249, "fermi_level_above_the_valence_edge_eV": 3.316, "absorption_edge's_rise_eV": 1.343, "optical_mass_in_electron_masses": 0.48, "unscreened_plasma_energy_eV": 1.98}, "undoped_in_a_uniform_background": {"gap_change_eV": 0.017, "fermi_level_above_the_conduction_edge_eV": 1.312, "absorption_edge's_rise_eV": 1.337, "optical_mass_in_electron_masses": 0.463, "unscreened_plasma_energy_eV": 2.02}, "undoped_with_rigid_bands": {"fermi_level_above_the_conduction_edge_eV": 1.309, "absorption_edge's_rise_eV": 1.317, "optical_mass_in_electron_masses": 0.464, "optical_mass_by_axis": {"across c": 0.443, "along c": 0.511}, "unscreened_plasma_energy_eV": 2.01, "states_at_the_fermi_level_per_eV_cm3": 2.1e+21}}, "band_at_the_fermi_surface": {"slope_over_the_undoped_band's": 0.97, "with_only_the_seven_nearest_put_down_to_the_array": 0.96, "with_the_array's_own_slowing": 0.95, "weight_kept_percent": 96, "on_the_dopant_percent": 1.2, "mostly_in_its_shell": "d", "on_the_replaced_atom_when_undoped_percent": 2.9}, "scattering_potential_for_electrons_eV_ang3": 36.0, "dopant's_own_levels": [{"shell": "d", "lies": "in the conduction band", "mean_eV": 4.66, "range_eV": [4.24, 5.46], "filled_percent": 0, "on_the_dopant_percent": 60}], "energies_looked_at_eV": [-1.2, 5.6]}, "agreement": "The methods agree on the number of free carriers. At the undoped lattice the gap narrows in HSE06, and widens in r²SCAN, TASK and LAK. Against the rigid bands', the optical mass changes by no more than 8% in HSE06, r²SCAN, TASK and LAK."}, "run_times": ["PBEsol relaxation of a doped cell in VASP, 6 runs (63 atoms): 428 to 1,454 s each on 8 vCPUs (AMD EPYC, Intel Xeon).", "r²SCAN relaxation of a doped cell in VASP, 13 runs (63 atoms): 669 to 4,823 s each on 32 vCPUs (AMD EPYC, Intel Xeon).", "r²SCAN bands of the doped cell in VASP (63 atoms): 2,192 s on 32 vCPUs (AMD EPYC).", "r²SCAN stress of the doped cell in VASP (63 atoms): 4,910 s on 32 vCPUs (Intel Xeon).", "r²SCAN stress of the undoped cell in VASP (63 atoms): 3,792 s on 32 vCPUs (AMD EPYC).", "r²SCAN bands of the undoped cell in VASP (63 atoms): 2,263 s on 32 vCPUs (AMD EPYC).", "r²SCAN bands of the undoped cell with carriers in a uniform background in VASP (63 atoms): 2,370 s on 32 vCPUs (AMD EPYC).", "TASK bands of the doped cell in VASP (63 atoms): 3,856 s on 32 vCPUs (Intel Xeon).", "TASK bands of the undoped cell in VASP (63 atoms): 4,301 s on 32 vCPUs (AMD EPYC).", "TASK bands of the undoped cell with carriers in a uniform background in VASP (63 atoms): 6,111 s on 32 vCPUs (AMD EPYC).", "LAK bands of the doped cell in VASP (63 atoms): 1,840 s on 32 vCPUs (AMD EPYC).", "LAK bands of the undoped cell in VASP (63 atoms): 1,437 s on 32 vCPUs (Intel Xeon).", "LAK bands of the undoped cell with carriers in a uniform background in VASP (63 atoms): 2,678 s on 32 vCPUs (AMD EPYC).", "HSE06 bands of the doped cell in VASP (63 atoms): 8,275 s on 32 vCPUs (Intel Xeon).", "HSE06 bands of the undoped cell in VASP (63 atoms): 5,249 s on 32 vCPUs (AMD EPYC).", "HSE06 bands of the undoped cell with carriers in a uniform background in VASP (63 atoms): 11,354 s on 32 vCPUs (Intel Xeon)."]}